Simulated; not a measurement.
{"material": "amorphous Sm₂O₃ on GaN", "family": "amorphous insulators on GaN and silicon carbide", "design": {"channel": "GaN", "host": "Sm", "guest": null, "share": 0.1, "nitrogen": 0}, "what": "one periodic stack of partly crystallised Sm₂O₃ and GaN(0001), with two interfaces", "formula": "Ga120Sm40H18N120O69", "method": "Quenched from the melt with the learned potential PET-MAD, and partly relaxed in r²SCAN (our DFT code) with the channel's inner planes held. The barriers use this stack's line-up, HSE06 edges for the channel, and dielectric-dependent PBE0 edges for the vibrating glass. The channel is two mirrored halves, whose backs are capped with hydrogen and face each other across a gap.", "check_against_measurements": {"summary": "Barriers for holes were compared with 18 photoemission values from three groups, mostly of simple oxides on GaN. A change of insulator within one group's values was 0.63 eV off, against 1.03 eV for predicting no change, but among the metal oxides alone it was hardly better than predicting no change. Barriers for electrons failed the same check (1.6 eV off, no better than no change), and oxynitrides, the interface's own dipole and the other properties are unchecked.", "properties": {"barrier for holes": {"bar": "missed, with an error in a change of 0.63 eV, where 0.5 was allowed and predicting no change gives 1.03", "least_change_taken_as_resolved": "0.65 eV"}}, "failed": {"barrier for electrons": "an error in a change of 1.63 eV, against a bar of 0.50 and 1.60 for predicting no change"}}, "known_limit": "Against 12 measured cases on GaN and SiC, ten of this method's conduction edges were within about 0.8 eV, as often high as low. MgO's was about 3 eV too low, and that of an oxide of Al and Ti 1.5 eV too high. So a change in the barrier for electrons between insulators was no better than predicting none. Where our DFT code holds a lanthanide's 4f shell in the core, it uses pslibrary's PAW files with an added f projector. That projector was set by agreement with VASP, so a repeat in VASP isn't wholly independent.", "caveats": ["The learned potential treated Sm as Y. DFT has Sm with its 4f shell in the core, so the edges leave out any 4f levels.", "By our own rule, a cell is partly crystallised if its cations' strongest Bragg peak is over half a perfect crystal's. Glassy ones have 0.15 to 0.4 of it, and some lie between.", "The hybrid's gaps of these glasses can miss those of real films by about 2 eV either way. Silica's is 9.9 eV against a measured 8.9 (Afanas'ev and Stesmans, 2000), and MgO's barriers on GaN are 2.3 eV for holes and 0.1 for electrons, against a measured 1.2 and 2.8 (Supardan and colleagues, 2019)."], "quench_ps": 13.8, "partly_crystallised": true, "strongest_bragg_peak_of_the_cations": 0.566, "barriers_ev": {"electrons": 1.252, "holes": 0.607}, "r2scan_gap_at_one_k_point_ev": 2.428, "largest_force_left_ev_angstrom": 0.114, "structure_from_learned_potential": {"lattice_angstrom": [[9.567, 5.524, 0.0], [-9.567, 5.524, 0.0], [0.0, 0.0, 45.842]], "sites_fractional": [["Ga", 0.0017, 0.5033, 0.6134], ["Ga", 0.1731, 0.8445, 0.6134], ["Ga", 0.9983, 1.0, 0.6117], ["Ga", 0.1625, 0.3257, 0.6129], ["Ga", 0.3251, 0.6614, 0.6128], ["Ga", 0.3404, 0.171, 0.6132], ["Ga", 0.4956, 0.5047, 0.615], ["Ga", 0.6709, 0.8367, 0.6108], ["Ga", 0.5024, 0.9981, 0.611], ["Ga", 0.6635, 0.334, 0.6114], ["Ga", 0.8336, 0.6668, 0.6042], ["Ga", 0.8324, 0.1737, 0.6119], ["N", 0.165, 0.672, 0.599], ["N", 0.3384, 0.0048, 0.5977], ["N", 0.1692, 0.1634, 0.5981], ["N", 0.3286, 0.4974, 0.5988], ["N", 0.4966, 0.8263, 0.598], ["N", 0.5004, 0.3415, 0.5985], ["N", 0.6651, 0.6653, 0.598], ["N", 0.8348, 0.0066, 0.5975], ["N", 0.665, 0.1687, 0.5974], ["N", 0.8345, 0.4997, 0.5977], ["N", 0.0015, 0.8341, 0.5978], ["N", 0.0019, 0.338, 0.5984], ["Ga", 0.1666, 0.6675, 0.5561], ["Ga", 0.3341, 0.0012, 0.5555], ["Ga", 0.1678, 0.1668, 0.5558], ["Ga", 0.3327, 0.4995, 0.5561], ["Ga", 0.4987, 0.832, 0.5555], ["Ga", 0.4994, 0.3345, 0.556], ["Ga", 0.6641, 0.6657, 0.5547], ["Ga", 0.8338, 0.0015, 0.5553], ["Ga", 0.6664, 0.1666, 0.5551], ["Ga", 0.8338, 0.498, 0.5546], ["Ga", 0.0025, 0.8354, 0.5546], ["Ga", 0.0008, 0.334, 0.5558], ["N", 0.0, 0.5, 0.5414], ["N", 0.1667, 0.8333, 0.5414], ["N", 0.0, 0.0, 0.5414], ["N", 0.1667, 0.3333, 0.5414], ["N", 0.3333, 0.6667, 0.5414], ["N", 0.3333, 0.1667, 0.5414], ["N", 0.5, 0.5, 0.5414], ["N", 0.6667, 0.8333, 0.5414], ["N", 0.5, 0.0, 0.5414], ["N", 0.6667, 0.3333, 0.5414], ["N", 0.8333, 0.6667, 0.5414], ["N", 0.8333, 0.1667, 0.5414], ["Ga", 0.0, 0.5, 0.4987], ["Ga", 0.1667, 0.8333, 0.4987], ["Ga", 0.0, 0.0, 0.4987], ["Ga", 0.1667, 0.3333, 0.4987], ["Ga", 0.3333, 0.6667, 0.4987], ["Ga", 0.3333, 0.1667, 0.4987], ["Ga", 0.5, 0.5, 0.4987], ["Ga", 0.6667, 0.8333, 0.4987], ["Ga", 0.5, 0.0, 0.4987], ["Ga", 0.6667, 0.3333, 0.4987], ["Ga", 0.8333, 0.6667, 0.4987], ["Ga", 0.8333, 0.1667, 0.4987], ["N", 0.1667, 0.6667, 0.4848], ["N", 0.3333, 1.0, 0.4848], ["N", 0.1667, 0.1667, 0.4848], ["N", 0.3333, 0.5, 0.4848], ["N", 0.5, 0.8333, 0.4848], ["N", 0.5, 0.3333, 0.4848], ["N", 0.6667, 0.6667, 0.4848], ["N", 0.8333, 1.0, 0.4848], ["N", 0.6667, 0.1667, 0.4848], ["N", 0.8333, 0.5, 0.4848], ["N", 0.0, 0.8333, 0.4848], ["N", 1.0, 0.3333, 0.4848], ["Ga", 0.1667, 0.6667, 0.4421], ["Ga", 0.3333, 1.0, 0.4421], ["Ga", 0.1667, 0.1667, 0.4421], ["Ga", 0.3333, 0.5, 0.4421], ["Ga", 0.5, 0.8333, 0.4421], ["Ga", 0.5, 0.3333, 0.4421], ["Ga", 0.6667, 0.6667, 0.4421], ["Ga", 0.8333, 1.0, 0.4421], ["Ga", 0.6667, 0.1667, 0.4421], ["Ga", 0.8333, 0.5, 0.4421], ["Ga", 0.0, 0.8333, 0.4421], ["Ga", 1.0, 0.3333, 0.4421], ["N", 0.0, 0.5, 0.4281], ["N", 0.1667, 0.8333, 0.4281], ["N", 0.0, 0.0, 0.4281], ["N", 0.1667, 0.3333, 0.4281], ["N", 0.3333, 0.6667, 0.4281], ["N", 0.3333, 0.1667, 0.4281], ["N", 0.5, 0.5, 0.4281], ["N", 0.6667, 0.8333, 0.4281], ["N", 0.5, 0.0, 0.4281], ["N", 0.6667, 0.3333, 0.4281], ["N", 0.8333, 0.6667, 0.4281], ["N", 0.8333, 0.1667, 0.4281], ["Ga", 0.0, 0.5, 0.3854], ["Ga", 0.1667, 0.8333, 0.3854], ["Ga", 0.0, 0.0, 0.3854], ["Ga", 0.1667, 0.3333, 0.3854], ["Ga", 0.3333, 0.6667, 0.3854], ["Ga", 0.3333, 0.1667, 0.3854], ["Ga", 0.5, 0.5, 0.3854], ["Ga", 0.6667, 0.8333, 0.3854], ["Ga", 0.5, 0.0, 0.3854], ["Ga", 0.6667, 0.3333, 0.3854], ["Ga", 0.8333, 0.6667, 0.3854], ["Ga", 0.8333, 0.1667, 0.3854], ["N", 0.1667, 0.6667, 0.3715], ["N", 0.3333, 1.0, 0.3715], ["N", 0.1667, 0.1667, 0.3715], ["N", 0.3333, 0.5, 0.3715], ["N", 0.5, 0.8333, 0.3715], ["N", 0.5, 0.3333, 0.3715], ["N", 0.6667, 0.6667, 0.3715], ["N", 0.8333, 1.0, 0.3715], ["N", 0.6667, 0.1667, 0.3715], ["N", 0.8333, 0.5, 0.3715], ["N", 0.0, 0.8333, 0.3715], ["N", 1.0, 0.3333, 0.3715], ["H", 0.3333, 1.0, 0.3492], ["H", 0.1667, 0.1667, 0.3492], ["H", 0.3333, 0.5, 0.3492], ["H", 0.5, 0.8333, 0.3492], ["H", 0.6667, 0.6667, 0.3492], ["H", 0.6667, 0.1667, 0.3492], ["H", 0.8333, 0.5, 0.3492], ["H", 0.0, 0.8333, 0.3492], ["H", 1.0, 0.3333, 0.3492], ["Ga", 0.0134, 0.5074, 0.9996], ["Ga", 0.1639, 0.8401, 0.0007], ["Ga", 0.9992, 0.0014, 0.9977], ["Ga", 0.1706, 0.3251, 0.9991], ["Ga", 0.3352, 0.671, 0.9968], ["Ga", 0.3439, 0.1743, 0.9997], ["Ga", 0.4995, 0.5134, 0.002], ["Ga", 0.6778, 0.8366, 0.9976], ["Ga", 0.501, 0.9988, 0.0093], ["Ga", 0.6683, 0.3371, 0.9993], ["Ga", 0.8301, 0.6571, 0.9999], ["Ga", 0.8331, 0.1729, 0.0007], ["N", 0.1742, 0.6771, 0.0136], ["N", 0.3359, 0.0034, 0.0149], ["N", 0.1698, 0.1594, 0.014], ["N", 0.3269, 0.5028, 0.0141], ["N", 0.5059, 0.8324, 0.0126], ["N", 0.5053, 0.3442, 0.0138], ["N", 0.6722, 0.6724, 0.0149], ["N", 0.8364, 0.0065, 0.0133], ["N", 0.6644, 0.17, 0.0153], ["N", 0.8397, 0.4956, 0.014], ["N", 0.9928, 0.8319, 0.0136], ["N", 0.0059, 0.3353, 0.0132], ["Ga", 0.168, 0.6679, 0.0562], ["Ga", 0.3313, 0.0005, 0.0578], ["Ga", 0.1664, 0.1652, 0.0563], ["Ga", 0.3315, 0.5, 0.0564], ["Ga", 0.5006, 0.8297, 0.0569], ["Ga", 0.5009, 0.3349, 0.0565], ["Ga", 0.6681, 0.6677, 0.0568], ["Ga", 0.8341, 0.0004, 0.056], ["Ga", 0.6687, 0.1695, 0.058], ["Ga", 0.8346, 0.4998, 0.0564], ["Ga", 0.9981, 0.8334, 0.0562], ["Ga", 0.0017, 0.3342, 0.056], ["N", 0.0, 0.5, 0.0706], ["N", 0.1667, 0.8333, 0.0706], ["N", 0.0, 0.0, 0.0706], ["N", 0.1667, 0.3333, 0.0706], ["N", 0.3333, 0.6667, 0.0706], ["N", 0.3333, 0.1667, 0.0706], ["N", 0.5, 0.5, 0.0706], ["N", 0.6667, 0.8333, 0.0706], ["N", 0.5, 0.0, 0.0706], ["N", 0.6667, 0.3333, 0.0706], ["N", 0.8333, 0.6667, 0.0706], ["N", 0.8333, 0.1667, 0.0706], ["Ga", 0.0, 0.5, 0.1133], ["Ga", 0.1667, 0.8333, 0.1133], ["Ga", 0.0, 0.0, 0.1133], ["Ga", 0.1667, 0.3333, 0.1133], ["Ga", 0.3333, 0.6667, 0.1133], ["Ga", 0.3333, 0.1667, 0.1133], ["Ga", 0.5, 0.5, 0.1133], ["Ga", 0.6667, 0.8333, 0.1133], ["Ga", 0.5, 0.0, 0.1133], ["Ga", 0.6667, 0.3333, 0.1133], ["Ga", 0.8333, 0.6667, 0.1133], ["Ga", 0.8333, 0.1667, 0.1133], ["N", 0.1667, 0.6667, 0.1273], ["N", 0.3333, 1.0, 0.1273], ["N", 0.1667, 0.1667, 0.1273], ["N", 0.3333, 0.5, 0.1273], ["N", 0.5, 0.8333, 0.1273], ["N", 0.5, 0.3333, 0.1273], ["N", 0.6667, 0.6667, 0.1273], ["N", 0.8333, 1.0, 0.1273], ["N", 0.6667, 0.1667, 0.1273], ["N", 0.8333, 0.5, 0.1273], ["N", 0.0, 0.8333, 0.1273], ["N", 1.0, 0.3333, 0.1273], ["Ga", 0.1667, 0.6667, 0.17], ["Ga", 0.3333, 1.0, 0.17], ["Ga", 0.1667, 0.1667, 0.17], ["Ga", 0.3333, 0.5, 0.17], ["Ga", 0.5, 0.8333, 0.17], ["Ga", 0.5, 0.3333, 0.17], ["Ga", 0.6667, 0.6667, 0.17], ["Ga", 0.8333, 1.0, 0.17], ["Ga", 0.6667, 0.1667, 0.17], ["Ga", 0.8333, 0.5, 0.17], ["Ga", 0.0, 0.8333, 0.17], ["Ga", 1.0, 0.3333, 0.17], ["N", 0.0, 0.5, 0.1839], ["N", 0.1667, 0.8333, 0.1839], ["N", 0.0, 0.0, 0.1839], ["N", 0.1667, 0.3333, 0.1839], ["N", 0.3333, 0.6667, 0.1839], ["N", 0.3333, 0.1667, 0.1839], ["N", 0.5, 0.5, 0.1839], ["N", 0.6667, 0.8333, 0.1839], ["N", 0.5, 0.0, 0.1839], ["N", 0.6667, 0.3333, 0.1839], ["N", 0.8333, 0.6667, 0.1839], ["N", 0.8333, 0.1667, 0.1839], ["Ga", 0.0, 0.5, 0.2266], ["Ga", 0.1667, 0.8333, 0.2266], ["Ga", 0.0, 0.0, 0.2266], ["Ga", 0.1667, 0.3333, 0.2266], ["Ga", 0.3333, 0.6667, 0.2266], ["Ga", 0.3333, 0.1667, 0.2266], ["Ga", 0.5, 0.5, 0.2266], ["Ga", 0.6667, 0.8333, 0.2266], ["Ga", 0.5, 0.0, 0.2266], ["Ga", 0.6667, 0.3333, 0.2266], ["Ga", 0.8333, 0.6667, 0.2266], ["Ga", 0.8333, 0.1667, 0.2266], ["N", 0.1667, 0.6667, 0.2406], ["N", 0.3333, 1.0, 0.2406], ["N", 0.1667, 0.1667, 0.2406], ["N", 0.3333, 0.5, 0.2406], ["N", 0.5, 0.8333, 0.2406], ["N", 0.5, 0.3333, 0.2406], ["N", 0.6667, 0.6667, 0.2406], ["N", 0.8333, 1.0, 0.2406], ["N", 0.6667, 0.1667, 0.2406], ["N", 0.8333, 0.5, 0.2406], ["N", 0.0, 0.8333, 0.2406], ["N", 1.0, 0.3333, 0.2406], ["H", 0.3333, 1.0, 0.2628], ["H", 0.1667, 0.1667, 0.2628], ["H", 0.3333, 0.5, 0.2628], ["H", 0.5, 0.8333, 0.2628], ["H", 0.6667, 0.6667, 0.2628], ["H", 0.6667, 0.1667, 0.2628], ["H", 0.8333, 0.5, 0.2628], ["H", 0.0, 0.8333, 0.2628], ["H", 1.0, 0.3333, 0.2628], ["O", 0.1512, 0.2912, 0.6523], ["Sm", 0.3385, 0.0406, 0.8678], ["O", 0.8301, 0.1936, 0.6518], ["Sm", 0.1647, 0.1108, 0.6782], ["O", 0.0101, 0.8595, 0.7754], ["Sm", 0.1403, 0.7027, 0.6794], ["O", 0.0443, 0.8145, 0.9058], ["O", 0.9868, 0.9839, 0.651], ["O", 0.6771, 0.6306, 0.9105], ["O", 0.5938, 0.9551, 0.9185], ["O", 0.8237, 0.9155, 0.8966], ["O", 0.4576, 0.8471, 0.7645], ["Sm", 0.7012, 0.3245, 0.7459], ["O", 0.3409, 0.6951, 0.9558], ["O", 0.5114, 0.9767, 0.6503], ["O", 0.6699, 0.9528, 0.8196], ["Sm", 0.9918, 0.0265, 0.8641], ["Sm", 0.5497, 0.3945, 0.6817], ["O", 0.7178, 0.2166, 0.9035], ["O", 0.192, 0.8786, 0.653], ["O", 0.8267, 0.5182, 0.7728], ["Sm", 0.6684, 0.933, 0.7478], ["O", 0.9871, 0.0045, 0.9561], ["O", 0.1977, 0.3961, 0.8565], ["O", 0.3399, 0.5656, 0.8078], ["Sm", 0.311, 0.6532, 0.8529], ["O", 0.5887, 0.4622, 0.8494], ["O", 0.5484, 0.1513, 0.8447], ["Sm", 0.195, 0.7561, 0.9295], ["O", 0.0116, 0.1235, 0.7065], ["O", 0.2085, 0.4794, 0.7254], ["O", 0.0398, 0.7248, 0.7176], ["O", 0.672, 0.3526, 0.6509], ["Sm", 0.8421, 0.0306, 0.6744], ["Sm", 0.4101, 0.0397, 0.6823], ["Sm", 0.8295, 0.3551, 0.6795], ["O", 0.3866, 0.181, 0.9604], ["O", 0.4934, 0.5571, 0.9638], ["Sm", 0.4836, 0.9756, 0.8032], ["O", 0.1969, 0.2234, 0.7696], ["Sm", 0.9993, 0.3894, 0.8712], ["Sm", 0.5027, 0.8033, 0.6727], ["O", 0.0953, 0.6094, 0.8419], ["O", 0.5247, 0.7489, 0.8746], ["O", 0.3365, 0.9747, 0.9129], ["O", 0.0133, 0.091, 0.8183], ["Sm", 0.8339, 0.0751, 0.9293], ["O", 0.1431, 0.9317, 0.8448], ["Sm", 0.2071, 0.3384, 0.8101], ["Sm", 0.0024, 0.7173, 0.8634], ["Sm", 0.8517, 0.6759, 0.7417], ["O", 0.8366, 0.3709, 0.834], ["O", 0.3919, 0.4823, 0.9098], ["Sm", 0.667, 0.6776, 0.866], ["O", 0.87, 0.1495, 0.8606], ["O", 0.54, 0.215, 0.7108], ["O", 0.201, 0.6081, 0.8975], ["Sm", 0.5299, 0.7298, 0.9276], ["O", 0.3684, 0.1818, 0.6534], ["O", 0.4931, 0.2718, 0.9005], ["O", 0.8044, 0.6098, 0.9609], ["O", 0.6609, 0.937, 0.703], ["Sm", 0.8427, 0.8862, 0.7964], ["O", 0.6597, 0.3282, 0.9585], ["O", 0.6853, 0.8393, 0.65], ["O", 0.654, 0.1816, 0.7862], ["O", 0.246, 0.0286, 0.7132], ["Sm", 0.9941, 0.5301, 0.799], ["O", 0.708, 0.849, 0.9577], ["Sm", 0.8634, 0.3972, 0.9357], ["O", 0.1566, 0.8761, 0.9622], ["O", 0.8586, 0.792, 0.8418], ["Sm", 0.0271, 0.2564, 0.7428], ["Sm", 0.6302, 0.9848, 0.8687], ["O", 0.4835, 0.5233, 0.6555], ["Sm", 0.2068, 0.4582, 0.9339], ["O", 0.3936, 0.8824, 0.848], ["Sm", 0.2738, 0.4543, 0.681], ["Sm", 0.223, 0.8579, 0.7443], ["Sm", 0.5563, 0.3142, 0.8101], ["Sm", 0.3581, 0.3437, 0.874], ["O", 0.1929, 0.136, 0.8897], ["O", 0.8861, 0.5065, 0.8918], ["O", 0.3435, 0.3247, 0.7027], ["Sm", 0.3167, 0.6208, 0.7636], ["O", 0.1894, 0.2923, 0.9607], ["O", 0.0336, 0.3592, 0.7897], ["O", 0.3423, 0.0387, 0.7774], ["O", 0.9975, 0.3111, 0.9159], ["Sm", 0.5536, 0.4401, 0.9376], ["Sm", 0.8678, 0.7883, 0.9337], ["Sm", 0.6866, 0.3442, 0.8715], ["O", 0.0546, 0.5302, 0.9594], ["O", 0.5316, 0.3572, 0.7671], ["Sm", 0.1709, 0.0337, 0.8014], ["O", 0.7197, 0.7719, 0.7581], ["O", 0.1703, 0.6808, 0.7737], ["Sm", 0.1973, 0.0729, 0.9358], ["O", 0.8574, 0.0741, 0.7701], ["O", 0.8593, 0.2901, 0.7229], ["O", 0.741, 0.4935, 0.7097], ["O", 0.3352, 0.2334, 0.8284], ["Sm", 0.5392, 0.1203, 0.933], ["O", 0.3401, 0.8286, 0.7038], ["Sm", 0.3537, 0.2167, 0.7419], ["O", 0.7971, 0.188, 0.9624], ["O", 0.2985, 0.6426, 0.6541], ["O", 0.9959, 0.5159, 0.6538], ["Sm", 0.8348, 0.1778, 0.8114]]}, "structure_after_r2scan": {"lattice_angstrom": [[9.567, 5.524, 0.0], [-9.567, 5.524, 0.0], [0.0, 0.0, 45.842]], "sites_fractional": [["Ga", 0.0031, 0.5016, 0.6126], ["Ga", 0.1735, 0.8454, 0.6119], ["Ga", 0.9983, 0.9967, 0.6112], ["Ga", 0.1602, 0.3215, 0.6121], ["Ga", 0.327, 0.6619, 0.6122], ["Ga", 0.3438, 0.1694, 0.6125], ["Ga", 0.4942, 0.5048, 0.6139], ["Ga", 0.672, 0.8357, 0.611], ["Ga", 0.5008, 0.9904, 0.6093], ["Ga", 0.6633, 0.331, 0.6106], ["Ga", 0.8338, 0.6654, 0.6044], ["Ga", 0.8319, 0.1741, 0.6101], ["N", 0.166, 0.6723, 0.5985], ["N", 0.34, 0.0037, 0.5967], ["N", 0.1705, 0.1606, 0.5979], ["N", 0.326, 0.4942, 0.5985], ["N", 0.499, 0.8209, 0.5964], ["N", 0.5016, 0.3422, 0.5981], ["N", 0.6657, 0.6643, 0.5979], ["N", 0.8355, 0.006, 0.5973], ["N", 0.6622, 0.165, 0.5966], ["N", 0.8347, 0.4981, 0.5976], ["N", 0.0009, 0.8318, 0.5968], ["N", 0.0027, 0.3372, 0.5974], ["Ga", 0.1669, 0.6677, 0.5559], ["Ga", 0.3343, 0.0011, 0.555], ["Ga", 0.168, 0.1664, 0.5557], ["Ga", 0.3322, 0.4992, 0.556], ["Ga", 0.4993, 0.8311, 0.5549], ["Ga", 0.4994, 0.3347, 0.5558], ["Ga", 0.6641, 0.6658, 0.5548], ["Ga", 0.8337, 0.0012, 0.5552], ["Ga", 0.6659, 0.1661, 0.5548], ["Ga", 0.8339, 0.4981, 0.5547], ["Ga", 0.0021, 0.8349, 0.5544], ["Ga", 0.0012, 0.3342, 0.5553], ["N", 0.0, 0.5, 0.5414], ["N", 0.1667, 0.8333, 0.5414], ["N", 0.0, 0.0, 0.5414], ["N", 0.1667, 0.3333, 0.5414], ["N", 0.3333, 0.6667, 0.5414], ["N", 0.3333, 0.1667, 0.5414], ["N", 0.5, 0.5, 0.5414], ["N", 0.6667, 0.8333, 0.5414], ["N", 0.5, 0.0, 0.5414], ["N", 0.6667, 0.3333, 0.5414], ["N", 0.8333, 0.6667, 0.5414], ["N", 0.8333, 0.1667, 0.5414], ["Ga", 0.0, 0.5, 0.4987], ["Ga", 0.1667, 0.8333, 0.4987], ["Ga", 0.0, 0.0, 0.4987], ["Ga", 0.1667, 0.3333, 0.4987], ["Ga", 0.3333, 0.6667, 0.4987], ["Ga", 0.3333, 0.1667, 0.4987], ["Ga", 0.5, 0.5, 0.4987], ["Ga", 0.6667, 0.8333, 0.4987], ["Ga", 0.5, 0.0, 0.4987], ["Ga", 0.6667, 0.3333, 0.4987], ["Ga", 0.8333, 0.6667, 0.4987], ["Ga", 0.8333, 0.1667, 0.4987], ["N", 0.1667, 0.6667, 0.4848], ["N", 0.3333, 1.0, 0.4848], ["N", 0.1667, 0.1667, 0.4848], ["N", 0.3333, 0.5, 0.4848], ["N", 0.5, 0.8333, 0.4848], ["N", 0.5, 0.3333, 0.4848], ["N", 0.6667, 0.6667, 0.4848], ["N", 0.8333, 1.0, 0.4848], ["N", 0.6667, 0.1667, 0.4848], ["N", 0.8333, 0.5, 0.4848], ["N", 0.0, 0.8333, 0.4848], ["N", 1.0, 0.3333, 0.4848], ["Ga", 0.1667, 0.6667, 0.4421], ["Ga", 0.3333, 1.0, 0.4421], ["Ga", 0.1667, 0.1667, 0.4421], ["Ga", 0.3333, 0.5, 0.4421], ["Ga", 0.5, 0.8333, 0.4421], ["Ga", 0.5, 0.3333, 0.4421], ["Ga", 0.6667, 0.6667, 0.4421], ["Ga", 0.8333, 1.0, 0.4421], ["Ga", 0.6667, 0.1667, 0.4421], ["Ga", 0.8333, 0.5, 0.4421], ["Ga", 0.0, 0.8333, 0.4421], ["Ga", 1.0, 0.3333, 0.4421], ["N", 0.0, 0.5, 0.4281], ["N", 0.1667, 0.8333, 0.4281], ["N", 0.0, 0.0, 0.4281], ["N", 0.1667, 0.3333, 0.4281], ["N", 0.3333, 0.6667, 0.4281], ["N", 0.3333, 0.1667, 0.4281], ["N", 0.5, 0.5, 0.4281], ["N", 0.6667, 0.8333, 0.4281], ["N", 0.5, 0.0, 0.4281], ["N", 0.6667, 0.3333, 0.4281], ["N", 0.8333, 0.6667, 0.4281], ["N", 0.8333, 0.1667, 0.4281], ["Ga", 0.0, 0.5, 0.3854], ["Ga", 0.1667, 0.8333, 0.3854], ["Ga", 0.0, 0.0, 0.3854], ["Ga", 0.1667, 0.3333, 0.3854], ["Ga", 0.3333, 0.6667, 0.3854], ["Ga", 0.3333, 0.1667, 0.3854], ["Ga", 0.5, 0.5, 0.3854], ["Ga", 0.6667, 0.8333, 0.3854], ["Ga", 0.5, 0.0, 0.3854], ["Ga", 0.6667, 0.3333, 0.3854], ["Ga", 0.8333, 0.6667, 0.3854], ["Ga", 0.8333, 0.1667, 0.3854], ["N", 0.1667, 0.6667, 0.3715], ["N", 0.3333, 1.0, 0.3715], ["N", 0.1667, 0.1667, 0.3715], ["N", 0.3333, 0.5, 0.3715], ["N", 0.5, 0.8333, 0.3715], ["N", 0.5, 0.3333, 0.3715], ["N", 0.6667, 0.6667, 0.3715], ["N", 0.8333, 1.0, 0.3715], ["N", 0.6667, 0.1667, 0.3715], ["N", 0.8333, 0.5, 0.3715], ["N", 0.0, 0.8333, 0.3715], ["N", 1.0, 0.3333, 0.3715], ["H", 0.3333, 1.0, 0.3492], ["H", 0.1667, 0.1667, 0.3492], ["H", 0.3333, 0.5, 0.3492], ["H", 0.5, 0.8333, 0.3492], ["H", 0.6667, 0.6667, 0.3492], ["H", 0.6667, 0.1667, 0.3492], ["H", 0.8333, 0.5, 0.3492], ["H", 0.0, 0.8333, 0.3492], ["H", 1.0, 0.3333, 0.3492], ["Ga", 0.0159, 0.5055, 0.0018], ["Ga", 0.1577, 0.8353, 0.0001], ["Ga", 0.9956, 0.9986, 0.9984], ["Ga", 0.1679, 0.3198, 0.9998], ["Ga", 0.3324, 0.6739, 0.9981], ["Ga", 0.3412, 0.1722, 0.0008], ["Ga", 0.4934, 0.5115, 0.0017], ["Ga", 0.6754, 0.834, 0.9981], ["Ga", 0.4982, 0.9972, 0.0095], ["Ga", 0.6655, 0.3353, 0.0013], ["Ga", 0.8261, 0.6542, 0.0009], ["Ga", 0.8293, 0.1682, 0.0015], ["N", 0.1724, 0.678, 0.015], ["N", 0.3309, 0.9985, 0.0148], ["N", 0.167, 0.1558, 0.0149], ["N", 0.3217, 0.5015, 0.0143], ["N", 0.5054, 0.8323, 0.0134], ["N", 0.5021, 0.3442, 0.0144], ["N", 0.6669, 0.6682, 0.0151], ["N", 0.8336, 0.0032, 0.014], ["N", 0.6619, 0.1677, 0.0161], ["N", 0.8401, 0.4946, 0.0147], ["N", 0.9886, 0.8293, 0.0141], ["N", 0.0035, 0.3304, 0.0139], ["Ga", 0.1679, 0.6686, 0.0568], ["Ga", 0.3304, 0.9996, 0.0576], ["Ga", 0.1658, 0.1648, 0.0567], ["Ga", 0.3308, 0.4999, 0.0564], ["Ga", 0.5009, 0.8299, 0.057], ["Ga", 0.5003, 0.3353, 0.0567], ["Ga", 0.6672, 0.6672, 0.0568], ["Ga", 0.8338, 0.9998, 0.0562], ["Ga", 0.6682, 0.1688, 0.0583], ["Ga", 0.8348, 0.4999, 0.0568], ["Ga", 0.9977, 0.8332, 0.0562], ["Ga", 0.0013, 0.3332, 0.0563], ["N", 0.0, 0.5, 0.0706], ["N", 0.1667, 0.8333, 0.0706], ["N", 0.0, 0.0, 0.0706], ["N", 0.1667, 0.3333, 0.0706], ["N", 0.3333, 0.6667, 0.0706], ["N", 0.3333, 0.1667, 0.0706], ["N", 0.5, 0.5, 0.0706], ["N", 0.6667, 0.8333, 0.0706], ["N", 0.5, 0.0, 0.0706], ["N", 0.6667, 0.3333, 0.0706], ["N", 0.8333, 0.6667, 0.0706], ["N", 0.8333, 0.1667, 0.0706], ["Ga", 0.0, 0.5, 0.1133], ["Ga", 0.1667, 0.8333, 0.1133], ["Ga", 0.0, 0.0, 0.1133], ["Ga", 0.1667, 0.3333, 0.1133], ["Ga", 0.3333, 0.6667, 0.1133], ["Ga", 0.3333, 0.1667, 0.1133], ["Ga", 0.5, 0.5, 0.1133], ["Ga", 0.6667, 0.8333, 0.1133], ["Ga", 0.5, 0.0, 0.1133], ["Ga", 0.6667, 0.3333, 0.1133], ["Ga", 0.8333, 0.6667, 0.1133], ["Ga", 0.8333, 0.1667, 0.1133], ["N", 0.1667, 0.6667, 0.1273], ["N", 0.3333, 1.0, 0.1273], ["N", 0.1667, 0.1667, 0.1273], ["N", 0.3333, 0.5, 0.1273], ["N", 0.5, 0.8333, 0.1273], ["N", 0.5, 0.3333, 0.1273], ["N", 0.6667, 0.6667, 0.1273], ["N", 0.8333, 1.0, 0.1273], ["N", 0.6667, 0.1667, 0.1273], ["N", 0.8333, 0.5, 0.1273], ["N", 0.0, 0.8333, 0.1273], ["N", 1.0, 0.3333, 0.1273], ["Ga", 0.1667, 0.6667, 0.17], ["Ga", 0.3333, 1.0, 0.17], ["Ga", 0.1667, 0.1667, 0.17], ["Ga", 0.3333, 0.5, 0.17], ["Ga", 0.5, 0.8333, 0.17], ["Ga", 0.5, 0.3333, 0.17], ["Ga", 0.6667, 0.6667, 0.17], ["Ga", 0.8333, 1.0, 0.17], ["Ga", 0.6667, 0.1667, 0.17], ["Ga", 0.8333, 0.5, 0.17], ["Ga", 0.0, 0.8333, 0.17], ["Ga", 1.0, 0.3333, 0.17], ["N", 0.0, 0.5, 0.1839], ["N", 0.1667, 0.8333, 0.1839], ["N", 0.0, 0.0, 0.1839], ["N", 0.1667, 0.3333, 0.1839], ["N", 0.3333, 0.6667, 0.1839], ["N", 0.3333, 0.1667, 0.1839], ["N", 0.5, 0.5, 0.1839], ["N", 0.6667, 0.8333, 0.1839], ["N", 0.5, 0.0, 0.1839], ["N", 0.6667, 0.3333, 0.1839], ["N", 0.8333, 0.6667, 0.1839], ["N", 0.8333, 0.1667, 0.1839], ["Ga", 0.0, 0.5, 0.2266], ["Ga", 0.1667, 0.8333, 0.2266], ["Ga", 0.0, 0.0, 0.2266], ["Ga", 0.1667, 0.3333, 0.2266], ["Ga", 0.3333, 0.6667, 0.2266], ["Ga", 0.3333, 0.1667, 0.2266], ["Ga", 0.5, 0.5, 0.2266], ["Ga", 0.6667, 0.8333, 0.2266], ["Ga", 0.5, 0.0, 0.2266], ["Ga", 0.6667, 0.3333, 0.2266], ["Ga", 0.8333, 0.6667, 0.2266], ["Ga", 0.8333, 0.1667, 0.2266], ["N", 0.1667, 0.6667, 0.2406], ["N", 0.3333, 1.0, 0.2406], ["N", 0.1667, 0.1667, 0.2406], ["N", 0.3333, 0.5, 0.2406], ["N", 0.5, 0.8333, 0.2406], ["N", 0.5, 0.3333, 0.2406], ["N", 0.6667, 0.6667, 0.2406], ["N", 0.8333, 1.0, 0.2406], ["N", 0.6667, 0.1667, 0.2406], ["N", 0.8333, 0.5, 0.2406], ["N", 0.0, 0.8333, 0.2406], ["N", 1.0, 0.3333, 0.2406], ["H", 0.3333, 1.0, 0.2628], ["H", 0.1667, 0.1667, 0.2628], ["H", 0.3333, 0.5, 0.2628], ["H", 0.5, 0.8333, 0.2628], ["H", 0.6667, 0.6667, 0.2628], ["H", 0.6667, 0.1667, 0.2628], ["H", 0.8333, 0.5, 0.2628], ["H", 0.0, 0.8333, 0.2628], ["H", 1.0, 0.3333, 0.2628], ["O", 0.1334, 0.2738, 0.651], ["Sm", 0.3275, 0.0376, 0.8681], ["O", 0.8276, 0.2007, 0.6492], ["Sm", 0.1721, 0.0908, 0.6767], ["O", 0.9788, 0.8563, 0.773], ["Sm", 0.1451, 0.7104, 0.6773], ["O", 0.0509, 0.8377, 0.9025], ["O", 0.9816, 0.9678, 0.6499], ["O", 0.7252, 0.5829, 0.9025], ["O", 0.6068, 0.9696, 0.9192], ["O", 0.8022, 0.8831, 0.898], ["O", 0.4736, 0.8764, 0.7581], ["Sm", 0.7194, 0.3518, 0.7478], ["O", 0.3421, 0.7144, 0.9583], ["O", 0.4947, 0.9393, 0.6468], ["O", 0.6628, 0.9533, 0.8191], ["Sm", 0.9809, 0.013, 0.8639], ["Sm", 0.5512, 0.4003, 0.6803], ["O", 0.7311, 0.2336, 0.9049], ["O", 0.1906, 0.8899, 0.6511], ["O", 0.855, 0.5507, 0.7712], ["Sm", 0.6833, 0.0283, 0.7431], ["O", 0.9822, 0.0031, 0.9575], ["O", 0.2019, 0.4009, 0.8553], ["O", 0.3879, 0.5757, 0.8081], ["Sm", 0.3199, 0.6574, 0.8514], ["O", 0.5759, 0.4558, 0.8483], ["O", 0.5552, 0.1559, 0.8466], ["Sm", 0.1742, 0.739, 0.9261], ["O", 0.0217, 0.1224, 0.7064], ["O", 0.2422, 0.4963, 0.7288], ["O", 0.0497, 0.714, 0.7195], ["O", 0.6679, 0.3419, 0.6499], ["Sm", 0.8521, 0.0442, 0.6729], ["Sm", 0.4481, 0.0445, 0.6818], ["Sm", 0.8287, 0.3566, 0.6804], ["O", 0.3863, 0.1712, 0.9626], ["O", 0.4737, 0.548, 0.9635], ["Sm", 0.4643, 0.9597, 0.8027], ["O", 0.1992, 0.218, 0.769], ["Sm", 0.0083, 0.3934, 0.8738], ["Sm", 0.5069, 0.7789, 0.6748], ["O", 0.099, 0.6146, 0.8446], ["O", 0.5239, 0.7665, 0.8761], ["O", 0.3328, 0.9649, 0.914], ["O", 0.0048, 0.0968, 0.8185], ["Sm", 0.8469, 0.0812, 0.9279], ["O", 0.1274, 0.9207, 0.8433], ["Sm", 0.2231, 0.3468, 0.8091], ["Sm", 0.9779, 0.7064, 0.8626], ["Sm", 0.8563, 0.6963, 0.7383], ["O", 0.8392, 0.3897, 0.8355], ["O", 0.4327, 0.5108, 0.9072], ["Sm", 0.6539, 0.6743, 0.8676], ["O", 0.8671, 0.1458, 0.8643], ["O", 0.5625, 0.2276, 0.7116], ["O", 0.2346, 0.6067, 0.8991], ["Sm", 0.5184, 0.7452, 0.928], ["O", 0.3815, 0.1829, 0.6521], ["O", 0.4852, 0.2621, 0.9023], ["O", 0.7905, 0.5991, 0.9625], ["O", 0.6485, 0.9839, 0.6967], ["Sm", 0.7978, 0.8727, 0.7941], ["O", 0.6592, 0.324, 0.9615], ["O", 0.6958, 0.8363, 0.6501], ["O", 0.6576, 0.1766, 0.7828], ["O", 0.2679, 0.0194, 0.7117], ["Sm", 0.0269, 0.5579, 0.7983], ["O", 0.7036, 0.8372, 0.9586], ["Sm", 0.8703, 0.4, 0.9398], ["O", 0.127, 0.8532, 0.9617], ["O", 0.8385, 0.7879, 0.8392], ["Sm", 0.0462, 0.2641, 0.7437], ["Sm", 0.6248, 0.001, 0.8691], ["O", 0.4782, 0.5291, 0.6545], ["Sm", 0.2287, 0.465, 0.9373], ["O", 0.3861, 0.8855, 0.8487], ["Sm", 0.2577, 0.4434, 0.6806], ["Sm", 0.2507, 0.8482, 0.7439], ["Sm", 0.5514, 0.308, 0.8117], ["Sm", 0.3573, 0.3428, 0.8741], ["O", 0.1818, 0.1372, 0.8905], ["O", 0.9393, 0.5317, 0.8985], ["O", 0.3385, 0.3152, 0.7007], ["Sm", 0.4113, 0.6507, 0.7624], ["O", 0.1943, 0.2801, 0.962], ["O", 0.0412, 0.3682, 0.7902], ["O", 0.3413, 0.0435, 0.7766], ["O", 0.0131, 0.3144, 0.9191], ["Sm", 0.5643, 0.444, 0.9382], ["Sm", 0.8722, 0.783, 0.934], ["Sm", 0.6986, 0.3727, 0.8752], ["O", 0.0705, 0.5276, 0.9627], ["O", 0.5406, 0.3742, 0.7669], ["Sm", 0.1477, 0.0205, 0.7993], ["O", 0.6624, 0.7636, 0.754], ["O", 0.2426, 0.7215, 0.7851], ["Sm", 0.1953, 0.0704, 0.9363], ["O", 0.8651, 0.0787, 0.7698], ["O", 0.8537, 0.2708, 0.7244], ["O", 0.7538, 0.5052, 0.7066], ["O", 0.328, 0.2195, 0.8292], ["Sm", 0.5395, 0.1192, 0.9349], ["O", 0.3483, 0.8182, 0.7019], ["Sm", 0.3626, 0.2125, 0.7416], ["O", 0.7927, 0.1772, 0.9634], ["O", 0.2955, 0.6381, 0.6524], ["O", 0.9994, 0.5124, 0.6528], ["Sm", 0.8408, 0.1868, 0.8131]]}, "definitions": "The barrier for holes is the channel's valence edge less the insulator's, and that for electrons is the insulator's conduction edge less the channel's. By our own rule, the glass's valence edge passes over one filled level for every 20 anions, which in oxides usually puts it 0.2 to 0.7 eV under the highest, and with nitrogen can put it further. Its conduction edge passes over up to as many empty levels that are spread over fewer than ten atoms.", "run_times": ["r²SCAN and HSE06 on the channel's crystal in our DFT code (4 atoms): 11 s on 16 vCPUs (Intel Xeon).", "melt, quench and vibrations of the glass with PET-MAD, 6 runs (95 atoms): 1,280 to 1,773 s each on 4 vCPUs (AMD EPYC).", "r²SCAN relaxation of the glass in our DFT code, 6 runs (95 atoms): 160 to 521 s each on 16 vCPUs (AMD EPYC, Intel Xeon).", "levels of the glass in our DFT code, once with HSE06 and twice with dielectric-dependent PBE0, 6 runs (95 atoms): 225 to 435 s each on 16 vCPUs (AMD EPYC, Intel Xeon).", "melt and quench of the insulator on the channel with PET-MAD, 10 runs (277 atoms): 1,149 to 1,842 s each on 16 vCPUs (AMD EPYC).", "r²SCAN relaxation of the stack in our DFT code, 10 runs (367 atoms): 485 to 1,009 s each on 16 vCPUs (AMD EPYC, Intel Xeon)."]}